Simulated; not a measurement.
{"material": "perovskite SrZrO₃, as a (001) film at +3% biaxial strain", "wanted": "its permittivity, soft modes and gap, as a capacitor's dielectric", "series": ["perovskite SrMO₃, as a (001) film at +3% biaxial strain: M changes", "perovskite SrZrO₃, as a (001) film under biaxial strain: the strain changes", "perovskite AZrO₃, as a (001) film at +3% biaxial strain: A changes"], "method": "Plane-wave PAW DFT in VASP 6.6.1 (a patched build, r10 and r13), at 0 K and without spin, in a neutral periodic cell, Sr₄Zr₄O₁₂. It has a cutoff of 600 eV, mostly the GW potentials, a correction for Pulay stress, and 16 k-points, moved a quarter of a step off Γ. The learned potential PET-MAD searched for distortions from 34 shaken starts, in 2 orientations, and PBEsol relaxed its lowest 3 minima and went on from the lowest. Each functional relaxed the atoms and the lattice itself, and went on downhill wherever a vibration at Γ was unstable, alone or with a strain, whose stiffness was taken from the learned potential. So only distortions with this cell's period were tried. The film is a bulk cell with no surfaces, which can stretch and shear out of its plane. Its strain is counted from the stress-free cell's lattice in the same functional, made cubic at its own volume, and is positive in tension. Force constants are by central differences: along all 57 directions in PBEsol, and along the soft and polar ones (12 in r²SCAN+rVV10 and 12 in the LDA) in the others, with PBEsol's between the rest. Optical permittivities and Born charges are by perturbation theory, which VASP doesn't have for meta-GGAs. So each permittivity that is labelled r²SCAN+rVV10 has that functional's structure and forces, but PBEsol's optical part and Born charges on that structure. For fields of 1 MV/cm, the atoms are relaxed at fixed strain under the field's forces on their zero-field Born charges, with the symmetry that the field leaves. Gaps are on a finer mesh through Γ. A hybrid's is for the r²SCAN+rVV10 structure, as PBEsol's gap there plus the hybrid's change from it on a coarse mesh. The dielectric-dependent hybrid is PBE0 with its share of exact exchange set to 1 over PBEsol's mean optical permittivity there. In PBEsol the force constants and the relaxations in a field have a real-space grid twice as fine as the structure's, since the force on Zr is sensitive to it.", "definitions": "Permittivities are relative and at fixed strain, for one domain with classical ions at 0 K, and have no part from moving walls, hopping defects or carriers. a, b and c are the conventional axes of the ideal perovskite structure, as this cell deforms them. Where it shears them, values along a, b and c are along the three perpendicular directions that lie nearest to them. A mean is a third of the trace. A numerical range is for every force constant being 0.1 eV/Å² stiffer or softer, and a permittivity is given as over a value where a direction that carries a dipole is too flat to resolve. The permittivity between two fields is the change in electric displacement over the change in field, each applied to the relaxed cell. An axis's soft mode is the lowest transverse vibration that gives at least a tenth of the ions' permittivity along it, or else the one that gives most. Where several give about a tenth, a slight change in the forces can change which that is. Even with no strain, a film's plane can split equal vibrations, and so their share. A negative frequency is an imaginary one. A polar distortion is one that allows a polarisation which the ions on their ideal sites wouldn't, and may be only a dopant's off-centring. Shifts are from the nearest ideal sites, less the anions' mean shift. Their polarisation has no part from the electrons, and includes that of the atoms that move around a dopant or vacancy, which isn't ferroelectricity. Space groups hold within 0.012 Å, and coordinations are Hoppe's effective ones. A cell's framework is the bonds of the cations on Zr's sites, up to 1.3 times each one's mean length. The cell counts as its phase while it keeps most of the ideal framework's bonds, gains few others, and keeps roughly its shape, so it may be tilted, distorted, or rebuilt around a dopant.", "known_errors": ["Against measurements, where the first method is judged by marks that were set beforehand. In these checks alone, a cell with any polar distortion counts as having a 1/ε of 0, since none of the measured crystals is ferroelectric.", "1/ε of zirconates, hafnates, scandates and like perovskites at room temperature, in r²SCAN+rVV10, PBEsol and the LDA: 22 values are off by a mean 10%, 13% and 11%, or with signs −2.5%, −8% and −2.3% (mark 20%). That passes.", "1/ε between undoped oxides or their axes, in r²SCAN+rVV10, PBEsol and the LDA: 20 changes are off by 23%, 24% and 26% of their mean size (mark 50%); the sign is right in 20, 20 and 20 of 20 (mark 80%). That passes. Scored again afterwards, with each polar cell's own permittivity: 20 changes are off by 24%, 26% and 26% of their mean size; the sign is right in 20, 19 and 20 of 20.", "Anatase's soft mode under strain, with no measurement on strained rutile, in r²SCAN+rVV10, PBEsol and the LDA: 3 changes are off by 113%, 121% and 62% of their mean size (mark 50%); the sign is right in 3, 3 and 3 of 3 (mark 100%). That misses.", "The permittivity in a field has no check against measurements for such oxides.", "Undoped oxides' soft modes at room temperature, in r²SCAN+rVV10, PBEsol and the LDA: 11 values are off by a mean 17%, 27% and 15%, or with signs −14%, −27% and −9% (mark 15%). That misses.", "Lattice constants from rutile to RuO₂, IrO₂ and SnO₂, in r²SCAN+rVV10, PBEsol and the LDA: 6 changes are off by 10%, 17% and 16% of their mean size (mark 20%); the sign is right in 6, 6 and 6 of 6 (mark 100%). That passes.", "Undoped oxides' lattice constants at room temperature, in r²SCAN+rVV10, PBEsol and the LDA: 12 values are off by a mean 0.2%, 0.3% and 1.2%, or with signs −0.2%, −0.3% and −1.2% (mark 0.5%). That passes.", "Undoped oxides' optical permittivity, which for the first method is PBEsol's on its structure, in r²SCAN+rVV10, PBEsol and the LDA: 7 values are off by a mean 15%, 16% and 15%, or with signs 15%, 16% and 15% (mark 10%). That misses.", "Undoped oxides' gaps, mostly optical ones, in HSE06, the dielectric-dependent hybrid, r²SCAN+rVV10, PBEsol and the LDA: 18 values are off by a mean 8%, 6%, 29%, 42% and 40%, or with signs −2.6%, 3.0%, −29%, −42% and −40% (mark 10%); 11 changes are off by 38%, 20%, 38%, 48% and 43% of their mean size (mark 50%); the sign is right in 10, 11, 10, 9 and 10 of 11 (mark 80%). That passes.", "A ferroelectric cell's permittivity is that of one frozen domain. So a dopant or strain that makes it more polar can lower it here, and yet raise it at room temperature, by bringing the Curie point nearer. No such permittivity has a check against measurements.", "A finer k-mesh moved a soft mode's force constant by up to 0.1 eV/Å² in rutile, anatase and SrTiO₃, which is about 3% of a permittivity of 100, and 30% of one of 1,000. Equivalent axes can differ by as much. Four cases were repeated whole on finer meshes, which moved their gaps by under 1%.", "In the first 63 repeats in Quantum ESPRESSO, with other potentials, PBEsol's 1/ε differed by a median 3%. Soft crystals differed more: KTaO₃'s permittivity was about 330 here and 2,500 there, and BaO's 109 and 75.", "The learned potential slightly favours polar forms. Of the first 135 cells that were searched again from another seed, two ended lower, by 1 and 4 meV per formula unit. "], "static_permittivity_normal_to_the_film": {"r²SCAN+rVV10": 31.0, "PBEsol": 33.8, "LDA": 29.7}, "static_permittivity_along_a_b_c": {"r²SCAN+rVV10": [75.0, 75.0, 31.0], "PBEsol": [88.2, 88.2, 33.8], "LDA": [63.2, 63.2, 29.7]}, "mean_static_permittivity": {"r²SCAN+rVV10": 60.3, "PBEsol": 70.1, "LDA": 52.1}, "principal_static_permittivities": {"r²SCAN+rVV10": [31.0, 55.2, 94.8], "PBEsol": [33.8, 65.4, 111], "LDA": [29.7, 49.6, 76.8]}, "optical_permittivity_along_a_b_c": {"PBEsol on the r²SCAN+rVV10 structure": [4.7, 4.7, 4.65], "PBEsol": [4.7, 4.7, 4.64], "LDA": [4.69, 4.69, 4.63]}, "normal to the film": {"static_permittivity's_numerical_range": {"r²SCAN+rVV10": [30.2, 31.8], "PBEsol": [32.8, 34.8], "LDA": [29.0, 30.5]}, "permittivity_between_fields_of_±1_MV_per_cm": {"r²SCAN+rVV10": 30.9, "PBEsol": 33.8, "LDA": 29.7}, "polarisation_gained_in_each_field_uC_per_cm2": {"r²SCAN+rVV10": [2.65, 2.65], "PBEsol": [2.91, 2.91], "LDA": [2.54, 2.54]}, "energy_stored_in_each_field_J_per_cm3": {"r²SCAN+rVV10": [1.33, 1.33], "PBEsol": [1.45, 1.45], "LDA": [1.26, 1.26]}}, "soft_mode_along_a_b_c_per_cm": {"r²SCAN+rVV10": [91, 91, 119], "PBEsol": [87, 87, 112], "LDA": [106, 106, 120]}, "its_share_of_the_ions'_permittivity": {"r²SCAN+rVV10": [0.38, 0.38, 0.38], "PBEsol": [0.43, 0.43, 0.4], "LDA": [0.46, 0.46, 0.38]}, "the_cell's_lowest_and_highest_optical_vibration_per_cm": {"PBEsol": [73, 750]}, "gap_eV": {"r²SCAN+rVV10": 4.07, "PBEsol": 3.55, "LDA": 3.58, "HSE06": 5.13, "dielectric-dependent hybrid": 5.55}, "dielectric-dependent_hybrid's_share_of_exact_exchange": 0.214, "space_group": {"r²SCAN+rVV10": "Pnma", "PBEsol": "Pnma", "LDA": "Pnma"}, "a_b_c_A": {"r²SCAN+rVV10": [4.223, 4.223, 4.025], "PBEsol": [4.212, 4.212, 4.014], "LDA": [4.177, 4.177, 3.977]}, "angles_deg": {"r²SCAN+rVV10": [90.0, 90.0, 90.0], "PBEsol": [90.0, 90.0, 90.0], "LDA": [90.0, 90.0, 90.0]}, "volume_per_formula_unit_A3": {"r²SCAN+rVV10": 71.78, "PBEsol": 71.22, "LDA": 69.39}, "mean_polar_shift_of_Zr_along_a_b_c_A": {"r²SCAN+rVV10": [0.0, 0.0, 0.0], "PBEsol": [0.0, 0.0, 0.0], "LDA": [0.0, 0.0, 0.0]}, "mean_angle_at_the_anions_that_join_octahedra_deg": {"r²SCAN+rVV10": 156.9, "PBEsol": 156.3, "LDA": 155.3}, "as_a_film": {"normal_along_a_b_c": [0.0, 0.0, 1.0], "mean_stress_in_the_plane_GPa": {"r²SCAN+rVV10": 9.0, "PBEsol": 8.7, "LDA": 9.3}, "energy_over_the_stress-free_cell_meV_per_formula_unit": {"r²SCAN+rVV10": 117.7, "PBEsol": 113.5, "LDA": 116.9}}, "what_explains_them_in_r²SCAN+rVV10": {"by_element": {"Sr": {"mean_bond_A": 2.727, "shortest_bond_A": 2.555, "coordination": 8.0, "largest_shift_A": 0.16, "mean_PBEsol_born_charge_along_a_b_c_e": [2.53, 2.53, 2.42]}, "Zr": {"mean_bond_A": 2.119, "shortest_bond_A": 2.072, "coordination": 5.9, "largest_shift_A": 0.0, "mean_PBEsol_born_charge_along_a_b_c_e": [5.85, 5.85, 6.12]}, "O": {"largest_shift_A": 0.49, "mean_PBEsol_born_charge_along_a_b_c_e": [-2.79, -2.79, -2.85]}}, "framework's_bonds": {"ideal": 24, "lost": 0, "new": 0}, "valence_edge": {"over_the_mean_potential_at_the_oxygen_cores_eV": 121.52, "elements'_shares": {"O": 0.96}}, "conduction_edge": {"over_the_mean_potential_at_the_oxygen_cores_eV": 125.59, "elements'_shares": {"Zr": 0.84, "Sr": 0.1, "O": 0.06}}}, "changes": {"from": "perovskite SrZrO₃, as a (001) film at 0% biaxial strain", "1000 over the static permittivity normal to the film": {"r²SCAN+rVV10": 2.5, "PBEsol": 1.7, "LDA": 2.4, "methods_agree_on_the_sign": "yes"}, "1000 over the mean static permittivity": {"r²SCAN+rVV10": -12.3, "PBEsol": -12.4, "LDA": -10.7, "methods_agree_on_the_sign": "yes"}, "the permittivity between fields of ±1 MV/cm normal to the film": {"r²SCAN+rVV10": -2.8, "PBEsol": -2.2, "LDA": -2.3, "methods_agree_on_the_sign": "yes"}, "the gap, in eV": {"r²SCAN+rVV10": -0.22, "PBEsol": -0.21, "LDA": -0.22, "HSE06": -0.22, "dielectric-dependent hybrid": -0.22, "methods_agree_on_the_sign": "yes"}}, "r²SCAN+rVV10_structure": {"cell_A": [[4.223, 4.223, 0.0], [4.223, -4.223, 0.0], [0.0, 0.0, -8.05]], "fractional_positions": {"Sr": "0.9936 0.9739 0.5000; 0.0064 0.0261 0.0000; 0.5064 0.4739 0.5000; 0.4936 0.5261 0.0000", "Zr": "0.0000 0.5000 0.7500; 0.0000 0.5000 0.2500; 0.5000 0.0000 0.7500; 0.5000 0.0000 0.2500", "O": "0.0809 0.5181 0.5000; 0.9191 0.4819 0.0000; 0.2739 0.2744 0.7910; 0.4191 0.0181 0.5000; 0.2739 0.2744 0.2090; 0.5809 0.9819 0.0000; 0.2261 0.7744 0.7910; 0.2261 0.7744 0.2090; 0.7739 0.2256 0.7090; 0.7261 0.7256 0.7090; 0.7739 0.2256 0.2910; 0.7261 0.7256 0.2910"}}, "run_times": ["a search with the learned potential PET-MAD, 2 runs (20 atoms): 70 to 76 s each on 16 vCPUs (AMD EPYC).", "PBEsol relaxation in VASP, 6 runs (20 atoms): 110 to 218 s each on 16 vCPUs (AMD EPYC, Intel Xeon).", "PBEsol forces on displaced atoms in VASP, 6 runs (20 atoms): 511 to 1,102 s each on 16 vCPUs (AMD EPYC, Intel Xeon).", "r²SCAN+rVV10 relaxation in VASP, 2 runs (20 atoms): 735 to 877 s each on 16 vCPUs (AMD EPYC, Intel Xeon).", "PBEsol permittivity and Born charges by perturbation theory in VASP, 3 runs (20 atoms): 547 to 734 s each on 16 vCPUs (AMD EPYC, Intel Xeon).", "r²SCAN+rVV10 forces on displaced atoms in VASP, 4 runs (20 atoms): 724 to 1,088 s each on 16 vCPUs (AMD EPYC, Intel Xeon).", "r²SCAN+rVV10 relaxation under constant forces in VASP (20 atoms): 854 s on 16 vCPUs (Intel Xeon).", "r²SCAN+rVV10 levels on a fine mesh in VASP (20 atoms): 482 s on 16 vCPUs (AMD EPYC).", "PBEsol relaxation under constant forces in VASP (20 atoms): 236 s on 16 vCPUs (AMD EPYC).", "PBEsol levels on a fine mesh in VASP, 3 runs (20 atoms): 124 to 223 s each on 16 vCPUs (AMD EPYC, Intel Xeon).", "LDA relaxation in VASP, 2 runs (20 atoms): 132 to 265 s each on 16 vCPUs (AMD EPYC, Intel Xeon).", "LDA forces on displaced atoms in VASP, 3 runs (20 atoms): 176 to 689 s each on 16 vCPUs (AMD EPYC).", "LDA permittivity and Born charges by perturbation theory in VASP (20 atoms): 531 s on 16 vCPUs (Intel Xeon).", "LDA relaxation under constant forces in VASP (20 atoms): 238 s on 16 vCPUs (AMD EPYC).", "LDA levels on a fine mesh in VASP (20 atoms): 117 s on 16 vCPUs (Intel Xeon).", "HSE06 single point in VASP, 2 runs (20 atoms): 444 to 479 s each on 32 vCPUs (AMD EPYC).", "dielectric-dependent hybrid single point in VASP (20 atoms): 519 s on 32 vCPUs (AMD EPYC)."]}